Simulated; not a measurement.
{"formula": "LaPaV2O8", "space_group": "I-4", "property": "refractive index and optical absorption", "method": {"name": "r²SCAN by independent particles, moved to HSE06's gap, without excitons, local fields, phonons or spin–orbit coupling", "program": "dft", "known_error": "We have no test on magnets, and in our tests on 54 other crystals with direct gaps over 1.2 eV, it missed the refractive index measured below the gap by 3% on average."}, "notes": ["HSE06 can hold up moments and open a false gap in a compound that is really a metal, as many with one d electron or a mixed valence are.", "The onsets share the error of HSE06's gap. In our tests on seven magnetic oxides of Ti or V, HSE06's gap was 0.9 to 2.2 eV wider than the measured one.", "Coordinates of k are in the reciprocal axes of the conventional cell.", "The remaining notes are on the crystal's structure and ground state.", "Few compounds of Pa have been made, so a missing competing phase is likelier than usual.", "r²SCAN can choose the wrong magnetic order, or give one to a crystal that really has none."], "caution": "The crystal's structure or ground state is in some doubt; see the notes after the results.", "structure": {"cell": {"a": 5.163, "c": 11.561}, "sites": [["La", "2a", 0, 0, 0], ["Pa", "2c", 0, 0.5, 0.25], ["V", "2b", 0, 0, 0.5], ["V", "2d", 0, 0.5, 0.75], ["O", "8g", 0.15, 0.2367, 0.419], ["O", "8g", 0.1783, 0.777, 0.8215]], "relaxed_in": "r²SCAN", "starting_structure": "a calculated one from the Alexandria database"}, "values": {"refractive_index_at_long_wavelengths": 2.47, "electronic_permittivity": 6.12, "refractive_index_at_589_nm": 3.45, "refractive_index_at_589_nm_by_polarisation": {"across c": 3.69, "along c": 2.91}, "birefringence_at_long_wavelengths": 0.313, "birefringence_at_589_nm": 0.779, "abbe_number": null, "onset_of_direct_absorption_at_1_per_μm_eV": 1.58, "onset_above_band_gap_eV": 0.05, "onset_of_direct_absorption_at_10_per_μm_eV": 1.6, "direct_absorption_at_589_nm_per_μm": 16, "efficiency_of_an_ideal_solar_cell_0.5_μm_thick_by_direct_absorption_percent": 28.6}, "ground_state": {"method": "r²SCAN", "program": "dft", "energy_above_hull_meV_per_atom": 96, "magnetic_order": "ferromagnetic"}, "notes_on_the_results": {"notes": ["Every transition is moved up by 1.34 eV, which makes the least direct gap 1.58 eV, as in HSE06. The band gap in HSE06 is 1.53 eV, and without phonons nothing is absorbed between the two.", "The transition across r²SCAN's least direct gap, at a point near k = (0.36, 0.02, 0), is weak: its Kane energy 2|p|²/m is 0.02 eV, as a mean over polarisations (0.03 across c and 0.00 along c). No transition at that point up to 3.0 eV higher has a mean Kane energy of 1 eV. But absorption is strong just above that gap, so the transition across the least direct gap doesn't describe the edge.", "The polarisations' onsets lie close together: their spread, from where one reaches 1 per μm to where all do, is 0.01 eV.", "Up to 9 eV, the mean ε₂, smoothed by 0.1 eV, has 5 peaks, of which the lowest in energy and the most prominent are 2.6 at 1.7 eV, 7.0 at 2.3 eV, 2.0 at 3.1 eV and 6.0 at 7.6 eV.", "Light of 589 nm lies above the direct gap, so the index there is the real part of a complex one, which we haven't tested and which can change fast with the wavelength. The mean index doesn't rise from 656 nm to 486, where it is 2.51 and 1.24, so it has no Abbe number.", "Sunlight (AM1.5G) offers 28.0 mA/cm² above the band gap of 1.53 eV, of which a film 500 nm thick on a mirror, with no reflection at its front, absorbs 25.3 by direct transitions. With only the radiative loss of a perfect absorber with that gap, a film's efficiency would be 28.6%. That is as uncertain as the absorption near the edge.", "The shift exceeds the gap that it corrects, so the strength of the absorption near the edge is uncertain. Where that absorption is strong, the index is uncertain too, even at long wavelengths. In a magnet one shift for all transitions is crude, and those within an ion's own shell, which colour many such crystals, are missing. If p, d or f levels of Pa form a band edge, spin–orbit coupling mixes them, which can brighten a weak or forbidden transition, though not one that parity forbids. r²SCAN misplaces the f levels of La and Pa, so the transitions from or to them are unreliable.", "The remaining notes are on the crystal's structure and ground state.", "Without a U, the gap in r²SCAN of a compound with moments on an open d shell can be several times too narrow."]}, "run_times": {"this_property": ["HSE06 single point with band energies (12 atoms, 4×4×4 k-mesh, bands at 3 k-points, spin-polarised): 2.6 min on 16 vCPUs (Intel Xeon).", "r²SCAN single point with independent-particle optics, 2 runs (12 atoms, 8×8×8 k-mesh, spin-polarised): 81 s (1 k-point for the optics, 49 empty bands) and 6.8 min (69 empty bands, k·p interpolation between the k-points) on 16 vCPUs (Intel Xeon).", "Together these used 2.9 vCPU-hours."]}}